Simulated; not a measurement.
{"molecule": "SiH3O", "what": "The cross section and rate for the ionisation of siloxy radical by electrons, with its polarisability, in the gas", "formula": "H3OSi", "smiles": "[SiH3][O]", "about": "Each species is calculated as one molecule in vacuum, in its lowest form found. Molecules are chosen to fill series, and some have never been made.", "series": ["The ions of the oxyl radicals EX3O of carbon and silicon, in the gas"], "method": {"structure": "The lowest form found of the neutral, a doublet, from starts that the learned potential OrbMol-v2 proposed. It was relaxed in ωB97X-D3(BJ), in PySCF.", "cross_section": "The binary-encounter-Bethe (BEB) model of Kim and Rudd (Phys. Rev. A 50, 3954), a formula with no fitted constant, on the binding and kinetic energies of Hartree–Fock orbitals from PySCF 2.15.1. Those are in def2-TZVP. The level with the largest share (84%) of the orbital that ωB97X-D3(BJ)'s ion lacks is moved to ωB97M-V's vertical ionisation energy, as is any that lies above that, and the others keep Hartree–Fock's energies, which are often too deep. The rates depend strongly on those levels, so they're rougher than the peak. It's the total over all the ions that a collision gives, but leaves out excitation followed by autoionisation. Orbitals of like energies are listed together. Atoms beyond Ne have that basis uncontracted, and SBKJC core potentials, after Huo and Kim (Chem. Phys. Lett. 319, 576). Ionisation from those cores is left out.", "on_G₀W₀'s_levels": "The same sum, on ωB97X-D3(BJ)'s orbitals in that basis, with their binding energies from PySCF's G₀W₀ (density-fitted, by analytic continuation), and with no level moved. Each estimates a band of the photoelectron spectrum, without spin–orbit coupling, though beyond about 20 eV a real band often breaks up into satellites. Levels that DFT puts deeper than 40 eV only keep DFT's energies, and are marked so. A level's make-up is Löwdin's, in the free atoms' orbitals. Each spin has levels of its own, which only roughly stand for the ion's multiplets.", "dipole_and_polarisability": "ωB97M-V without its VV10 term, in PySCF, with all electrons in x2c-TZVPPall and diffuse functions. The polarisability is the electronic part alone, from the dipole in small static fields."}, "checks_against_measurements": ["On 13 measured peak cross sections of main-group molecules (etchants, CO2 and halides of Si, Ga, Ge and Sn), BEB on Hartree–Fock's levels is off by a mean of 1.54 Å² (20.6%), and it misses the limits that were set beforehand (20% in values, 50% in their differences, and 85% of those with the right sign). Its mean signed error is -9.8%, and its largest is 3.71 Å². Its differences between related molecules are 38% off, and 10 of the 11 that are clearly not zero have the right sign. On those 13, BEB on G₀W₀'s levels is off by 22.7%, and misses the limits too. On 7 more (alcohols, oxides of nitrogen and C2H2), which are too few to judge, the two are off by 12.5% and 20.6%, or 16.1% and 19.5% with a rough value for SiMe4.", "The rates, and the cross sections away from the peak, aren't checked.", "On 240 measured photoelectron bands up to 20 eV, of 50 small closed-shell molecules with no metal (matched in order), G₀W₀ is off by a mean of 0.24 eV (1.6%) and at most 1.0 eV, which passes the limit of 3% that was set beforehand. On 58 measured first bands of closed shells, many with heavy atoms, G₀W₀ is off by a mean of 0.15 eV (1.3%) and at most 0.5 eV, which passes the limit of 3% that was set beforehand. Radicals' aren't checked.", "On 16 measured polarisabilities (of hydrides, halides, three metallocenes and OsO4), ωB97M-V is off by a mean of 0.31 Å³ (3.6%), which passes the limit of 6% that was set beforehand, as do its trends. It had no case like this one, so this counts as unchecked."], "vertical_ionisation_energy_eV": {"ωB97M-V": 11.4, "PBE0-D3(BJ)": 11.19, "r²SCAN-D4": 11.02, "B2GP-PLYP-D3(BJ)": 11.51, "CCSD(T)": 11.53}, "Hartree–Fock_orbitals_[binding_eV,kinetic_eV,electrons]": [[12.7, 35.3, 1, "moved to the ionisation energy"], [13.1, 26.5, 1], [13.5, 20.2, 1], [13.7, 15.0, 1], [15.1, 38.6, 1], [15.1, 48.7, 1], [15.9, 49.0, 2], [18.2, 60.5, 1], [19.6, 20.8, 1], [20.1, 24.3, 1], [33.0, 72.1, 1], [37.2, 78.5, 1], [560.6, 794.6, 2]], "BEB_cross_section_Å²": {"12 eV": 0.027, "15 eV": 0.356, "20 eV": 1.48, "30 eV": 3.31, "50 eV": 4.78, "70 eV": 5.13, "100 eV": 5.03, "200 eV": 4.03, "500 eV": 2.38, "1000 eV": 1.45}, "its_peak": {"eV": 77, "Å²": 5.14}, "BEB_rate_coefficient_for_Maxwellian_electrons_m³_per_s": {"kT = 2 eV": {"value": 5.2e-17, "with_the_methods'_highest_and_lowest_ionisation_energies": [5e-17, 5.8e-17]}, "kT = 3 eV": {"value": 6e-16, "with_the_methods'_highest_and_lowest_ionisation_energies": [5.9e-16, 6.4e-16]}, "kT = 5 eV": {"value": 5.1e-15, "with_the_methods'_highest_and_lowest_ionisation_energies": [5e-15, 5.3e-15]}, "kT = 10 eV": {"value": 3.1e-14, "with_the_methods'_highest_and_lowest_ionisation_energies": [3.1e-14, 3.2e-14]}}, "on_G₀W₀'s_levels": {"G₀W₀_levels_[binding_eV,kinetic_eV,electrons,make-up]": [[11.8, 46.3, 1, "62% O 2p, 31% H 1s"], [12.4, 41.3, 1, "49% O 2p, 39% H 1s"], [13.0, 29.5, 1, "53% H 1s, 24% O 2p"], [13.4, 17.8, 1, "50% H 1s, 37% Si 3p"], [13.9, 50.8, 1, "71% O 2p"], [14.0, 28.2, 1, "33% Si 3p, 33% O 2p"], [14.4, 35.6, 1, "46% O 2p, 28% Si 3p"], [14.6, 53.4, 1, "74% O 2p"], [15.6, 51.0, 1, "73% O 2p"], [18.5, 19.2, 2, "39% Si 3s, 38% H 1s"], [29.4, 73.3, 1, "80% O 2s"], [31.3, 77.5, 1, "83% O 2s"], [524.2, 793.9, 2, "100% O 1s", "DFT's"]], "BEB_cross_section_Å²": {"12 eV": 0.00561, "15 eV": 0.428, "20 eV": 1.73, "30 eV": 3.68, "50 eV": 5.25, "70 eV": 5.6, "100 eV": 5.48, "200 eV": 4.37, "500 eV": 2.58, "1000 eV": 1.56}, "its_peak": {"eV": 76, "Å²": 5.61}, "BEB_rate_coefficient_for_Maxwellian_electrons_m³_per_s": {"kT = 2 eV": 5.8e-17, "kT = 3 eV": 6.9e-16, "kT = 5 eV": 5.8e-15, "kT = 10 eV": 3.5e-14}, "agreement": "Its first level, at 11.83 eV, is 4% above ωB97M-V's vertical ionisation energy. Its peak is 9% above that on Hartree–Fock's levels, and its rate at kT = 3 eV is 14% above theirs."}, "in_ωB97M-V": {"dipole_moment_D": 1.67, "mean_polarisability_Å³": 4.91}, "atoms_in_ωB97X-D3(BJ)_Å": "Si 0.000 0.000 0.000; O 1.665 -0.103 -0.021; H -0.464 1.407 -0.001; H -0.612 -0.734 -1.132; H -0.313 -0.662 1.294", "run_times": ["ωB97X-D3(BJ) relaxations of a neutral species, with its vibrations, and its single points in four functionals and with spin–orbit coupling, and its ions at that structure, its Hartree–Fock orbitals and its dipole in small fields, in PySCF (5 atoms): 124 s on 4 vCPUs (AMD EPYC).", "ωB97X-D3(BJ) single points of a neutral and its cation, with the neutral's Hartree–Fock orbitals and G0W0 levels, in PySCF (5 atoms): 15 s on 4 vCPUs (AMD EPYC)."]}